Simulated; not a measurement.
{"molecule": "Sb(OH)", "what": "The cross section and rate for the ionisation of hydroxoantimony by electrons, with its polarisability, in the gas", "formula": "HOSb", "ligands": {"OH": "hydroxo"}, "about": "Each species is calculated as one molecule in vacuum, in its lowest form found. Molecules are chosen to fill series, and some have never been made.", "series": ["The ions of M(OH), in the gas", "The ions of SbX, in the gas", "The ions of SbOₙ(OH), in the gas", "The ions of Sb(OH)ₙ, in the gas"], "method": {"structure": "The lowest form found of the neutral, a triplet, from starts that the learned potential OrbMol-v2 proposed. It was relaxed in ωB97X-D3(BJ), in PySCF.", "cross_section": "The binary-encounter-Bethe (BEB) model of Kim and Rudd (Phys. Rev. A 50, 3954), a formula with no fitted constant, on the binding and kinetic energies of Hartree–Fock orbitals from PySCF 2.15.1. Those are in def2-TZVP. The level with the largest share (93%) of the orbital that ωB97X-D3(BJ)'s ion lacks is moved to ωB97M-V's vertical ionisation energy, as is any that lies above that, and the others keep Hartree–Fock's energies, which are often too deep. The rates depend strongly on those levels, so they're rougher than the peak. It's the total over all the ions that a collision gives, but leaves out excitation followed by autoionisation. Orbitals of like energies are listed together. Atoms beyond Ne have that basis uncontracted, and SBKJC core potentials, after Huo and Kim (Chem. Phys. Lett. 319, 576). Ionisation from those cores is left out.", "on_G₀W₀'s_levels": "The same sum, on ωB97X-D3(BJ)'s orbitals in that basis, with their binding energies from PySCF's G₀W₀ (density-fitted, by analytic continuation), and with no level moved. Each estimates a band of the photoelectron spectrum, without spin–orbit coupling, though beyond about 20 eV a real band often breaks up into satellites. Levels that DFT puts deeper than 40 eV only keep DFT's energies, and are marked so. A level's make-up is Löwdin's, in the free atoms' orbitals. Each spin has levels of its own, which only roughly stand for the ion's multiplets.", "dipole_and_polarisability": "ωB97M-V without its VV10 term, in PySCF, with all electrons in x2c-TZVPPall and diffuse functions. The polarisability is the electronic part alone, from the dipole in small static fields."}, "checks_against_measurements": ["On 13 measured peak cross sections of main-group molecules (etchants, CO2 and halides of Si, Ga, Ge and Sn), BEB on Hartree–Fock's levels is off by a mean of 1.54 Å² (20.6%), and it misses the limits that were set beforehand (20% in values, 50% in their differences, and 85% of those with the right sign). Its mean signed error is -9.8%, and its largest is 3.71 Å². Its differences between related molecules are 38% off, and 10 of the 11 that are clearly not zero have the right sign. On those 13, BEB on G₀W₀'s levels is off by 22.7%, and misses the limits too. On 7 more (alcohols, oxides of nitrogen and C2H2), which are too few to judge, the two are off by 12.5% and 20.6%, or 16.1% and 19.5% with a rough value for SiMe4.", "The rates, and the cross sections away from the peak, aren't checked.", "On 240 measured photoelectron bands up to 20 eV, of 50 small closed-shell molecules with no metal (matched in order), G₀W₀ is off by a mean of 0.24 eV (1.6%) and at most 1.0 eV, which passes the limit of 3% that was set beforehand. On 58 measured first bands of closed shells, many with heavy atoms, G₀W₀ is off by a mean of 0.15 eV (1.3%) and at most 0.5 eV, which passes the limit of 3% that was set beforehand. Radicals' aren't checked.", "On 16 measured polarisabilities (of hydrides, halides, three metallocenes and OsO4), ωB97M-V is off by a mean of 0.31 Å³ (3.6%), which passes the limit of 6% that was set beforehand, as do its trends. It had no case like this one, so this counts as unchecked."], "vertical_ionisation_energy_eV": {"ωB97M-V": 8.05, "PBE0-D3(BJ)": 8.12, "r²SCAN-D4": 8.15, "B2GP-PLYP-D3(BJ)": 8.0, "CCSD(T)": 8.04}, "Hartree–Fock_orbitals_[binding_eV,kinetic_eV,electrons]": [[8.5, 15.9, 1, "moved to the ionisation energy"], [8.8, 13.1, 1], [11.9, 29.5, 1], [13.2, 55.3, 1], [13.4, 44.3, 1], [14.3, 55.3, 1], [15.3, 43.0, 1], [17.0, 44.9, 1], [18.7, 39.4, 1], [20.4, 23.6, 1], [35.5, 71.1, 2], [559.1, 794.5, 2]], "BEB_cross_section_Å²": {"10 eV": 0.492, "12 eV": 1.07, "15 eV": 1.99, "20 eV": 3.39, "30 eV": 5.16, "50 eV": 6.28, "70 eV": 6.36, "100 eV": 5.99, "200 eV": 4.58, "500 eV": 2.63, "1000 eV": 1.58}, "its_peak": {"eV": 62, "Å²": 6.39}, "BEB_rate_coefficient_for_Maxwellian_electrons_m³_per_s": {"kT = 2 eV": {"value": 5.4e-16, "with_the_methods'_highest_and_lowest_ionisation_energies": [5.1e-16, 5.5e-16]}, "kT = 3 eV": {"value": 3e-15, "with_the_methods'_highest_and_lowest_ionisation_energies": [2.9e-15, 3.1e-15]}, "kT = 5 eV": {"value": 1.4e-14, "with_the_methods'_highest_and_lowest_ionisation_energies": [1.4e-14, 1.4e-14]}, "kT = 10 eV": {"value": 5.7e-14, "with_the_methods'_highest_and_lowest_ionisation_energies": [5.7e-14, 5.7e-14]}}, "on_G₀W₀'s_levels": {"G₀W₀_levels_[binding_eV,kinetic_eV,electrons,make-up]": [[8.2, 18.7, 1, "86% Sb 5p"], [8.6, 14.3, 1, "93% Sb 5p"], [11.6, 41.3, 1, "58% O 2p, 22% Sb 5s"], [11.7, 54.2, 1, "91% O 2p"], [12.4, 47.2, 1, "70% O 2p"], [12.5, 53.4, 1, "87% O 2p"], [14.4, 40.4, 1, "47% O 2p, 31% Sb 5s"], [15.5, 44.7, 1, "53% O 2p"], [17.6, 33.5, 1, "52% O 2p, 37% Sb 5s"], [18.3, 23.2, 1, "62% Sb 5s, 33% O 2p"], [30.5, 71.3, 2, "74% O 2s"], [522.8, 793.9, 2, "100% O 1s", "DFT's"]], "BEB_cross_section_Å²": {"10 eV": 0.484, "12 eV": 1.06, "15 eV": 2.11, "20 eV": 3.65, "30 eV": 5.54, "50 eV": 6.77, "70 eV": 6.85, "100 eV": 6.46, "200 eV": 4.95, "500 eV": 2.84, "1000 eV": 1.7}, "its_peak": {"eV": 62, "Å²": 6.88}, "BEB_rate_coefficient_for_Maxwellian_electrons_m³_per_s": {"kT = 2 eV": 5.4e-16, "kT = 3 eV": 3.1e-15, "kT = 5 eV": 1.5e-14, "kT = 10 eV": 6.1e-14}, "agreement": "Its first level, at 8.19 eV, is 1% above ωB97M-V's vertical ionisation energy without its spin–orbit shift. Its peak is 8% above that on Hartree–Fock's levels, and its rate at kT = 3 eV is 3% above theirs."}, "in_ωB97M-V": {"dipole_moment_D": 1.51, "mean_polarisability_Å³": 7.19}, "atoms_in_ωB97X-D3(BJ)_Å": "Sb 0.000 0.000 0.000; O -0.576 0.883 -1.658; H -0.450 1.836 -1.658", "run_times": ["ωB97X-D3(BJ) relaxations of a neutral species, with its vibrations, and its single points in four functionals and with spin–orbit coupling, and its ions at that structure, its Hartree–Fock orbitals and its dipole in small fields, in PySCF (3 atoms): 140 s on 4 vCPUs (AMD EPYC).", "ωB97X-D3(BJ) single points of a neutral and its cation, with the neutral's Hartree–Fock orbitals and G0W0 levels, in PySCF (3 atoms): 13 s on 4 vCPUs (AMD EPYC)."]}